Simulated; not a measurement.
{"material": "amorphous Al₆₂Ta₃₁Zr₇ oxide", "family": "optical oxide films and glasses", "design": {"base": "Al", "second": "Zr", "second_percent": 7, "third": "Ta", "third_percent": 31, "fourth": null, "fourth_percent": 0}, "nominal_atomic_percent": {"Al": 21.79, "O": 64.85, "Ta": 10.9, "Zr": 2.46}, "method": "One cell of this glass, which learned potentials quenched from the melt and DFT then relaxed. One cell's values scatter about the glass's. Springs kept the hot anions from pairing. So fast a quench leaves more disorder than a real glass has, and the composition may really crystallise or unmix. VASP then calculated the cells in r²SCAN+rVV10 at one k-point, without spin. A cell counts as relaxed if no force is over 0.15 eV/Å. A learned potential proposes how the ions follow a strain or a field, and directions in which it slides are pinned. That can leave one cell's modulus a fifth too high. The moduli are Voigt's averages, an upper bound. Neighbours are counted within 1.32 times the cation's usual distance to its three nearest anions, and their means are over the cations. The mean bond length averages each kind of bond's median. The formation energy is from the elements' crystals and molecules, whose runs had their own cutoff and k-meshes, with no correction. The electrons' responses are plain r²SCAN's. The spectrum is of independent electrons on a finer mesh, with the empty bands raised by HSE06's shift. Tauc's line is fitted where α is 30,000 to 200,000 per cm, and no gap is given where it ends well below the cells' lowest transitions. The index is at 633 nm, from ε∞ in a finite field, with that spectrum's dispersion.", "check_against_measurements": {"summary": "Against measurements on dense films and bulk glasses of oxides and oxynitrides, this method's mean error, and its root-mean-square error in a change, were: density 1% low and 5% (45 cases); Young's modulus 18% low and 21% (29 cases); index 1% high and 3% (34 cases); dielectric constant κ 3% low and 37% (76 cases); Tauc gap 13% low and 23% (31 cases, and 1 with no value). Over amorphous materials of all sorts, they were 1% high and 2% for 50 bond lengths, and 1% high and 13% for 53 coordination numbers. No formation energy or thermal conductivity was compared.", "properties": {"density": {"bar": "met", "least_change_taken_as_resolved": "12%"}, "Young's modulus": {"bar": "missed, with an error in a change of 21% (23% among films), against a bar of 11% and 64% for predicting no change", "least_change_taken_as_resolved": "26%"}, "refractive index": {"bar": "missed, with an error in a change of 4.1% among films, against a bar of 3.5% and 19% for predicting no change", "least_change_taken_as_resolved": "7%"}, "dielectric constant κ": {"bar": "missed, with an error in a change of 37% (45% among films), against a bar of 15% and 90% for predicting no change", "least_change_taken_as_resolved": "57%"}, "Tauc gap": {"bar": "missed, with an error in a change of 23%, against a bar of 9% and 39% for predicting no change", "least_change_taken_as_resolved": "26%"}, "mean bond length": {"bar": "missed, with an error in a change of 2.7% among films, against a bar of 2% and 22% for predicting no change", "least_change_taken_as_resolved": "4%"}, "mean coordination number": {"bar": "missed, with an error in a change of 13% (15% among films), against a bar of 10% and 69% for predicting no change", "least_change_taken_as_resolved": "17%"}}}, "atoms_in_the_cell": {"Al": 22, "O": 64, "Ta": 10, "Zr": 3}, "density_g_per_cm3": 5.441, "youngs_modulus_gpa": 156.154, "mean_coordination": 5.229, "mean_bond_length_angstrom": 1.909, "formation_energy_ev_per_atom": -3.176, "static_dielectric_constant": 14.298, "refractive_index": 1.925, "tauc_gap_ev": 5.143, "bulk_modulus_gpa": 118.16, "shear_modulus_gpa": 61.01, "electronic_dielectric_constant": 3.601, "hse06_gap_between_levels_at_gamma_ev": 4.958, "failures": [], "structure_from_the_learned_potential": {"cubic_cell_side_angstrom": 10.423, "positions_angstrom": {"Al": [[9.698, 5.817, 1.691], [7.621, 5.823, 4.045], [4.45, 7.412, 6.086], [0.728, 2.743, 7.69], [2.65, 7.823, 8.016], [6.73, 3.626, 2.616], [1.956, 9.705, 5.941], [2.189, 1.695, 1.065], [9.57, 3.666, 10.045], [5.495, 7.507, 1.774], [9.404, 8.094, 5.775], [7.352, 8.955, 7.245], [5.619, 0.31, 9.529], [4.086, 2.85, 8.347], [2.995, 10.406, 9.243], [7.717, 1.494, 0.448], [8.021, 8.905, 1.246], [1.638, 0.208, 3.23], [8.181, 5.921, 8.082], [5.508, 7.965, 9.492], [2.472, 2.24, 5.787], [5.406, 5.621, 7.95]], "O": [[9.303, 1.777, 4.253], [2.07, 9.173, 4.13], [0.303, 6.957, 5.189], [2.231, 5.316, 4.909], [5.883, 4.019, 1.161], [9.237, 7.678, 1.563], [2.336, 9.595, 7.851], [6.891, 1.809, 9.199], [1.051, 9.493, 1.83], [4.074, 6.96, 4.255], [4.22, 1.251, 9.016], [3.799, 3.132, 4.971], [2.399, 5.191, 10.415], [6.63, 6.62, 8.822], [9.373, 1.946, 10.111], [5.378, 2.777, 7.112], [3.309, 2.913, 0.619], [3.132, 0.764, 2.328], [0.206, 4.243, 3.751], [3.764, 4.898, 2.592], [2.552, 2.683, 7.559], [0.432, 1.012, 7.717], [9.173, 2.664, 7.278], [0.126, 9.446, 6.005], [0.884, 3.289, 6.014], [8.63, 10.312, 7.945], [8.281, 7.458, 4.52], [6.564, 8.238, 0.577], [1.946, 7.617, 9.783], [10.252, 8.893, 9.673], [1.616, 0.716, 10.12], [8.301, 5.009, 2.606], [0.972, 6.657, 2.216], [2.81, 8.06, 6.137], [4.382, 7.329, 8.113], [0.646, 3.728, 9.117], [8.069, 9.584, 5.629], [5.736, 2.228, 3.444], [6.282, 9.403, 8.55], [3.819, 0.87, 5.944], [6.955, 4.8, 7.198], [4.291, 9.419, 10.012], [4.624, 4.402, 9.041], [5.763, 0.037, 4.535], [1.501, 0.94, 4.99], [1.978, 6.202, 7.637], [8.743, 5.017, 5.235], [4.7, 5.633, 6.279], [8.013, 2.489, 1.931], [8.209, 4.291, 9.183], [4.649, 6.596, 0.556], [10.11, 6.22, 10.271], [6.002, 8.228, 6.007], [0.838, 1.722, 2.294], [9.957, 5.443, 7.51], [7.238, 1.696, 6.133], [6.158, 4.652, 4.07], [6.072, 0.778, 0.806], [10.136, 4.094, 1.202], [8.506, 10.305, 0.316], [7.591, 9.69, 2.779], [8.512, 7.571, 7.273], [5.025, 8.892, 2.779], [6.507, 7.017, 3.126]], "Ta": [[9.915, 0.229, 9.267], [6.77, 8.725, 4.17], [0.68, 8.048, 0.778], [7.358, 2.998, 7.727], [0.104, 5.057, 5.664], [1.162, 5.632, 9.179], [9.813, 2.898, 2.84], [4.16, 4.978, 4.455], [4.173, 4.642, 0.706], [5.388, 1.745, 5.377]], "Zr": [[5.12, 0.436, 2.497], [2.003, 7.165, 4.026], [9.364, 0.816, 6.055]]}}, "structure_relaxed_by_dft": {"cubic_cell_side_angstrom": 10.414, "positions_angstrom": {"Al": [[9.69, 5.8, 1.689], [7.62, 5.812, 4.046], [4.448, 7.407, 6.082], [0.707, 2.748, 7.67], [2.646, 7.815, 8.004], [6.734, 3.628, 2.602], [1.952, 9.693, 5.937], [2.178, 1.688, 1.07], [9.564, 3.668, 10.037], [5.481, 7.498, 1.783], [9.396, 8.088, 5.763], [7.349, 8.958, 7.246], [5.61, 0.317, 9.528], [4.083, 2.856, 8.331], [2.988, 10.404, 9.231], [7.72, 1.492, 0.447], [8.016, 8.901, 1.257], [1.638, 0.201, 3.234], [8.182, 5.928, 8.084], [5.497, 7.964, 9.499], [2.482, 2.228, 5.788], [5.408, 5.632, 7.952]], "O": [[9.294, 1.799, 4.267], [2.083, 9.158, 4.128], [0.301, 6.956, 5.171], [2.233, 5.318, 4.911], [5.883, 4.025, 1.149], [9.217, 7.654, 1.553], [2.318, 9.59, 7.848], [6.878, 1.816, 9.202], [1.05, 9.469, 1.84], [4.076, 6.956, 4.256], [4.211, 1.263, 9.019], [3.799, 3.119, 4.95], [2.399, 5.179, 10.38], [6.63, 6.625, 8.831], [9.359, 1.949, 10.087], [5.376, 2.795, 7.102], [3.304, 2.911, 0.651], [3.125, 0.752, 2.324], [0.215, 4.264, 3.733], [3.76, 4.921, 2.589], [2.545, 2.692, 7.553], [0.432, 1.014, 7.701], [9.166, 2.669, 7.259], [0.126, 9.439, 5.99], [0.898, 3.287, 5.992], [8.62, 10.298, 7.941], [8.268, 7.44, 4.522], [6.552, 8.245, 0.594], [1.93, 7.604, 9.754], [10.224, 8.867, 9.661], [1.61, 0.711, 10.113], [8.287, 4.996, 2.599], [0.963, 6.638, 2.211], [2.814, 8.059, 6.135], [4.381, 7.321, 8.11], [0.639, 3.72, 9.106], [8.059, 9.57, 5.624], [5.751, 2.223, 3.428], [6.272, 9.403, 8.548], [3.83, 0.873, 5.974], [6.958, 4.818, 7.192], [4.278, 9.417, 10.007], [4.63, 4.401, 9.033], [5.75, 0.034, 4.528], [1.521, 0.939, 4.978], [1.98, 6.196, 7.602], [8.739, 5.002, 5.226], [4.703, 5.629, 6.278], [8.011, 2.488, 1.925], [8.2, 4.293, 9.178], [4.63, 6.606, 0.558], [10.093, 6.2, 10.257], [5.999, 8.227, 6.013], [0.833, 1.707, 2.294], [9.952, 5.44, 7.509], [7.224, 1.675, 6.15], [6.155, 4.635, 4.074], [6.085, 0.761, 0.81], [10.134, 4.085, 1.203], [8.523, 10.299, 0.338], [7.616, 9.677, 2.798], [8.508, 7.568, 7.265], [5.032, 8.884, 2.794], [6.5, 6.992, 3.125]], "Ta": [[9.92, 0.228, 9.263], [6.752, 8.709, 4.166], [0.668, 8.033, 0.771], [7.345, 3.009, 7.728], [0.116, 5.052, 5.648], [1.15, 5.628, 9.142], [9.81, 2.897, 2.84], [4.167, 4.971, 4.456], [4.162, 4.639, 0.7], [5.393, 1.742, 5.368]], "Zr": [[5.112, 0.445, 2.496], [2.003, 7.16, 4.005], [9.346, 0.813, 6.06]]}}, "run_times": ["melt and quench on the learned potential PET-MAD-S 1.6 (with VASP's single points, to correct its pressure), 6 runs (97 to 102 atoms): 6,745 to 8,359 s each on 4 vCPUs (AMD EPYC).", "r²SCAN+rVV10 relaxation in VASP, 6 runs (97 to 102 atoms): 188 to 1,429 s each on 16 vCPUs (AMD EPYC, Intel Xeon).", "r²SCAN response to a field in VASP, 4 runs (97 to 100 atoms): 1,382 to 2,753 s each on 16 vCPUs (AMD EPYC).", "r²SCAN+rVV10 force constants in VASP, 4 runs (97 to 100 atoms): 483 to 793 s each on 16 vCPUs (AMD EPYC).", "r²SCAN+rVV10 elastic constants in VASP, 6 runs (97 to 102 atoms): 790 to 1,175 s each on 16 vCPUs (AMD EPYC, Intel Xeon).", "HSE06 levels in VASP, 4 runs (97 to 100 atoms): 114 to 159 s each on 16 vCPUs (Intel Xeon).", "r²SCAN optical spectrum in VASP, 4 runs (97 to 100 atoms): 430 to 544 s each on 16 vCPUs (AMD EPYC, Intel Xeon)."]}